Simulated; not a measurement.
{"formula": "Li4RhPdTl2", "space_group": "P-4m2", "property": "plasma frequency and Fermi velocity", "method": {"name": "r²SCAN", "program": "The DFT code and BoltzTraP2 26.3.1", "known_error": "In our tests on 28 metals, its plasma frequencies missed the measured ones by 13% in the median and were mostly too high, most of all in the magnets Fe and FeSn, at 1.7 and 2.6 times the measured."}, "notes": ["BoltzTraP2 interpolated the bands from 366 irreducible k-points. The sums over the Fermi surface are at 300 K, without spin–orbit coupling. The plasma frequency is Drude's, unscreened. All electrons are taken to have one mean free path λ, which isn't calculated. Correlations that make electrons heavier are left out."], "values": {"plasma_frequency_eV": 5.54, "rms_fermi_velocity_1e5_m_per_s": 6.93, "resistivity_times_mean_free_path_1e-16_ohm_m2": 11.8, "lowest_plasma_frequency_eV": 5.12, "highest_plasma_frequency_eV": 5.73, "resistivity_times_mean_free_path_along_best_axis_1e-16_ohm_m2": 11.0, "resistivity_times_mean_free_path_along_worst_axis_1e-16_ohm_m2": 13.6}, "structure": {"cell": {"a": 4.513, "c": 6.384}, "sites": [["Li", "1a", 0, 0, 0], ["Li", "1c", 0.5, 0.5, 0.5], ["Li", "2g", 0, 0.5, 0.2506], ["Rh", "1b", 0.5, 0.5, 0], ["Pd", "1d", 0, 0, 0.5], ["Tl", "2g", 0, 0.5, 0.7589]], "relaxed_in": "r²SCAN", "starting_structure": "a calculated one from the Open Quantum Materials Database"}, "ground_state": {"method": "r²SCAN", "program": "dft", "energy_above_hull_meV_per_atom": 0, "magnetic_order": "none"}, "notes_on_the_results": {"notes": ["The plasma frequency is 5.73 eV in the ab plane and 5.12 along c, with a root mean square of 5.54. On their own k-mesh, these sums have 0.40 states per eV and atom at the Fermi level.", "The resistivity times λ is 11.0 × 10⁻¹⁶ Ω m² in the ab plane and 13.6 along c, with a harmonic mean of 11.8."]}, "run_times": {"this_property": ["r²SCAN single point with band energies, 2 runs (8 atoms, 360 k-points): 20 s (bands at 63 k-points) and 31 s (bands at 168 k-points) on 4 vCPUs (Intel Xeon).", "r²SCAN single point with band energies, 3 runs (8 atoms, 360 k-points): from 11 s to 12 s (both of those: bands at 320 k-points) on 16 vCPUs (Intel Xeon), summing to 35 s.", "BoltzTraP2, band interpolation and Boltzmann transport, 3 runs (8 atoms, 6 bands): from 11 s (366 irreducible k-points) to 15 s (168 irreducible k-points) on 4 vCPUs (Intel Xeon), summing to 40 s.", "Together these used 15 vCPU-minutes."]}}